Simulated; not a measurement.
{"material": "amorphous SiO₂/largely crystalline HfO₂ with an oxide layer of 75% Ta and 25% Li", "family": "dipole layers between amorphous silica and largely crystalline hafnia", "design": {"dopant": "Li", "codopant": "Ta", "share": 75}, "added_cations_1e14_per_cm2": {"Li": 1.81, "Ta": 5.44}, "method": "Learned potentials made this structure. NEP89 quenched the two films, and PET-MAD relaxed them, and then, with every mass set to 25 u, melted the middle of the stack at 5000 K, held it at 3200 K for 4.5 ps, cooled it to 1400 K in 9 ps and then to 100 K, and relaxed it. r²SCAN at 500 eV (PAW, Γ point, dipole correction) then relaxed it for up to 12 steps, towards 0.12 eV/Å. Atoms tagged 0 stayed where the potentials put them, and those tagged 2 moved as one body. The undoped stacks' and crystalline oxides' values were calculated beforehand in the DFT code, with the same PAW files. A threshold shift is the vacuum step of a blank, which is the same stack with a layer of HfO₂, less this stack's.", "check_against_measurements": "This method missed its check: for six elements, differences between mean shifts were 0.32 V off, where 0.25 was allowed and predicting no change gives 0.44. That supports a large change's direction, and not its size. The other quantities are unchecked. No measured shift was compared for Li.", "limits": "There is no silicon channel, gate metal or fixed charge, and the layer was put at the interface by hand. The potentials have no explicit long-range electrostatics. PET-MAD's energies favour large dipoles more than r²SCAN's do, so it probably exaggerates differences between layers. The slab's free faces can set its gap. The melt's height is fixed by an assumed volume for each oxide, which the added thickness mostly repeats.", "note": "This is one small glass. Its step scatters from glass to glass by 0.6 to 1.2 V, depending on the layer, so only the mean of many is a prediction. A state's shares are as the DFT code divides it among the atoms, and another division would give other shares.", "zero_of_the_shifts": "The blank only adds HfO₂ to HfO₂, which should shift nothing, yet its vacuum step lies 0.26 ± 0.05 V from that of the stack with no layer, for an unknown cause. So the zero of these shifts is unsure by about that much, and those from the blank were mostly more negative than the measured ones.", "threshold_shift_of_all_cells_V": {"mean": -0.517, "standard_error": 0.08, "cells": 126, "mean_from_the_stack_with_no_layer": -0.257}, "r2SCAN": {"vacuum_step_hafnia_less_silica_eV": -0.528, "slab_gap_eV": 4.059, "highest_filled_state_shares": {"O": 0.95, "Si": 0.0, "Hf": 0.05, "Ta": 0.0, "Li": 0.0}, "lowest_empty_state_shares": {"O": 0.33, "Si": 0.02, "Hf": 0.02, "Ta": 0.63, "Li": 0.0}, "threshold_shift_V": -1.152, "largest_force_left_eV_per_angstrom": 0.074, "dopants": {"Li": {"effective_coordination_number": 3.44, "oxygen_bond_angstrom": 1.958, "share_of_its_oxygens_on_Si": 0.38, "share_of_its_oxygens_on_Hf": 0.25}, "Ta": {"effective_coordination_number": 5.06, "oxygen_bond_angstrom": 1.942, "share_of_its_oxygens_on_Si": 0.48, "share_of_its_oxygens_on_Hf": 0.28}}, "Si_O_Si_bridges": 41, "oxygens_on_one_Si": 13, "O_O_bonds": 0}, "structure_from_the_learned_potentials": {"cell_angstrom": [10.5, 10.5, 29.0], "elements": "O O Si O O Si O Si Si O O O Si O O O O O O O O O O Si O O O O O Si Si O Si Si O O O O Si O O O O Si Si O Si Si Si O O Si Si O Si O O O Si O O O Si O Si O O Si O O O Si O O Hf O O O Hf O Hf O O O O O O Hf O O Hf O O O O O Hf O Hf O Hf O Hf O Hf Hf O Hf Hf Hf O Hf O O Hf O O Hf O Hf O Hf O O O O O O O O Hf Hf O Hf O O O O Hf O Hf O O O O Ta O O O O Li O O O Ta O O O O O O Li Ta Ta O O Ta Ta", "tags": "101110010000011110111100011001100101111000100010100000101101001000011010121221211211122112111121122211222212222121212122112212211112111222211212111111111111111111111111", "positions_angstrom": [[7.139, 8.833, 11.272], [4.267, 9.809, 8.644], [0.344, 1.3, 13.741], [6.77, 1.259, 14.024], [9.249, 1.118, 13.601], [1.011, 0.326, 6.596], [6.202, 9.382, 6.723], [5.218, 0.902, 13.705], [4.406, 6.244, 7.065], [1.91, 1.123, 5.495], [3.037, 5.492, 7.456], [6.726, 3.792, 5.035], [10.164, 8.204, 6.484], [1.173, 6.635, 9.778], [6.423, 3.521, 9.649], [10.33, 8.071, 13.624], [7.608, 1.785, 11.496], [7.624, 4.59, 7.454], [2.234, 10.107, 10.569], [5.301, 10.482, 12.353], [1.007, 10.441, 13.126], [4.612, 8.052, 11.637], [8.337, 10.475, 7.714], [10.288, 6.881, 9.025], [7.386, 8.302, 8.762], [2.014, 4.144, 9.274], [6.911, 6.296, 10.803], [5.408, 3.419, 7.317], [9.9, 5.67, 8.019], [1.225, 8.904, 13.57], [5.826, 8.948, 12.239], [10.489, 1.35, 7.302], [3.357, 1.663, 6.022], [1.881, 5.312, 10.415], [8.288, 2.269, 6.382], [0.8, 4.9, 11.568], [3.188, 5.937, 11.14], [4.085, 6.438, 13.689], [7.599, 7.653, 10.247], [9.252, 4.658, 5.532], [2.946, 2.609, 7.303], [0.332, 9.541, 5.87], [6.2, 8.334, 13.702], [2.288, 4.052, 7.631], [7.985, 3.82, 6.063], [8.599, 2.178, 9.018], [7.802, 2.838, 10.263], [4.647, 9.438, 7.102], [2.758, 10.083, 9.156], [0.233, 6.815, 5.848], [1.908, 10.267, 7.82], [6.268, 4.406, 8.307], [8.918, 1.454, 7.62], [4.84, 5.424, 5.699], [1.019, 4.243, 13.05], [10.433, 8.205, 8.098], [2.156, 7.953, 12.63], [8.498, 4.139, 10.912], [7.622, 9.087, 7.377], [9.231, 7.303, 10.184], [4.16, 0.255, 6.249], [5.475, 5.844, 8.274], [7.934, 1.944, 13.127], [4.175, 7.852, 6.855], [10.364, 5.351, 6.487], [8.543, 8.26, 6.324], [1.026, 4.237, 6.63], [3.516, 7.067, 12.296], [4.477, 10.386, 14.766], [4.233, 2.712, 5.105], [4.491, 2.354, 13.67], [5.255, 3.833, 5.72], [8.362, 5.778, 18.109], [6.723, 0.727, 23.904], [7.111, 2.488, 19.842], [6.726, 4.226, 23.914], [1.472, 0.725, 23.905], [8.142, 0.704, 20.125], [2.767, 9.467, 23.536], [0.306, 9.4, 18.308], [7.086, 5.954, 19.838], [9.493, 2.475, 22.145], [5.646, 7.734, 20.201], [0.516, 3.882, 16.89], [5.646, 0.775, 20.286], [9.165, 7.727, 23.957], [6.771, 5.973, 21.953], [4.348, 4.307, 18.795], [5.648, 4.228, 20.346], [6.768, 9.476, 21.947], [1.785, 6.041, 19.836], [0.364, 0.682, 20.342], [2.915, 9.093, 17.935], [9.632, 7.268, 16.211], [6.772, 2.483, 21.95], [3.19, 5.944, 18.3], [9.683, 4.294, 18.476], [1.52, 5.971, 21.953], [2.77, 2.47, 23.538], [6.724, 7.728, 23.906], [6.962, 9.478, 19.749], [3.136, 3.561, 15.666], [8.019, 9.473, 23.531], [4.24, 9.469, 22.145], [0.106, 0.724, 22.431], [8.02, 2.473, 23.535], [1.822, 9.012, 15.087], [8.02, 5.974, 23.538], [2.769, 5.968, 23.54], [0.105, 7.724, 22.432], [3.913, 7.721, 23.963], [4.421, 0.892, 18.577], [3.918, 4.219, 23.965], [5.423, 9.613, 18.333], [5.354, 7.721, 22.435], [0.404, 7.771, 20.294], [4.242, 5.971, 22.152], [9.594, 0.616, 18.699], [1.472, 7.72, 23.908], [0.109, 4.224, 22.435], [2.907, 4.251, 20.222], [1.703, 9.381, 19.774], [9.164, 0.721, 23.956], [9.491, 9.475, 22.139], [8.18, 4.225, 20.063], [3.912, 0.716, 23.958], [1.522, 2.48, 21.951], [3.234, 0.83, 16.808], [0.375, 4.044, 20.131], [2.924, 0.664, 19.888], [4.397, 7.654, 18.501], [5.359, 4.223, 22.439], [2.969, 7.757, 20.025], [1.765, 2.424, 19.875], [5.629, 2.555, 18.373], [4.245, 2.473, 22.151], [1.518, 9.472, 21.949], [9.168, 4.222, 23.958], [5.354, 0.721, 22.433], [8.161, 7.699, 19.848], [9.54, 7.72, 18.298], [1.475, 4.223, 23.913], [8.324, 9.574, 18.18], [9.492, 5.974, 22.148], [0.194, 5.115, 14.183], [4.292, 4.253, 14.104], [8.097, 3.528, 13.397], [0.916, 1.504, 15.254], [5.309, 5.161, 15.508], [5.729, 4.633, 12.82], [6.938, 5.598, 16.911], [2.599, 4.386, 13.273], [7.6, 6.038, 14.534], [4.298, 7.919, 16.178], [1.816, 2.592, 16.576], [6.741, 7.488, 16.52], [0.345, 6.087, 18.456], [0.673, 2.676, 12.952], [3.053, 2.786, 18.246], [0.801, 1.745, 18.172], [8.934, 6.311, 12.567], [10.371, 7.105, 11.752], [9.471, 6.556, 14.516], [7.542, 5.089, 12.301], [8.658, 2.444, 18.292], [5.68, 5.872, 18.366], [5.815, 7.035, 15.078], [3.311, 9.557, 16.051]]}, "structure_after_r2SCAN": {"cell_angstrom": [10.5, 10.5, 29.0], "elements": "O O Si O O Si O Si Si O O O Si O O O O O O O O O O Si O O O O O Si Si O Si Si O O O O Si O O O O Si Si O Si Si Si O O Si Si O Si O O O Si O O O Si O Si O O Si O O O Si O O Hf O O O Hf O Hf O O O O O O Hf O O Hf O O O O O Hf O Hf O Hf O Hf O Hf Hf O Hf Hf Hf O Hf O O Hf O O Hf O Hf O Hf O O O O O O O O Hf Hf O Hf O O O O Hf O Hf O O O O Ta O O O O Li O O O Ta O O O O O O Li Ta Ta O O Ta Ta", "tags": "101110010000011110111100011001100101111000100010100000101101001000011010121221211211122112111121122211222212222121212122112212211112111222211212111111111111111111111111", "positions_angstrom": [[7.272, 8.918, 11.246], [4.267, 9.809, 8.644], [0.573, 1.268, 13.655], [7.026, 1.285, 14.028], [9.478, 1.096, 13.498], [1.011, 0.326, 6.596], [6.202, 9.382, 6.723], [5.479, 0.901, 13.735], [4.406, 6.244, 7.065], [1.91, 1.123, 5.495], [3.037, 5.492, 7.456], [6.726, 3.792, 5.035], [10.164, 8.204, 6.484], [1.192, 6.625, 9.755], [6.452, 3.542, 9.657], [10.542, 8.086, 13.618], [7.712, 1.83, 11.496], [7.624, 4.59, 7.454], [2.217, 9.998, 10.559], [5.468, 10.51, 12.368], [1.23, 10.408, 13.049], [4.751, 8.103, 11.584], [8.337, 10.475, 7.714], [10.288, 6.881, 9.025], [7.386, 8.302, 8.762], [2.053, 4.136, 9.262], [7.022, 6.349, 10.87], [5.408, 3.419, 7.317], [9.9, 5.67, 8.019], [1.452, 8.883, 13.512], [5.967, 8.973, 12.22], [10.489, 1.35, 7.302], [3.357, 1.663, 6.022], [1.974, 5.332, 10.376], [8.288, 2.269, 6.382], [0.964, 4.886, 11.557], [3.323, 5.97, 11.011], [4.296, 6.392, 13.571], [7.665, 7.696, 10.257], [9.252, 4.658, 5.532], [2.946, 2.609, 7.303], [0.332, 9.541, 5.87], [6.379, 8.321, 13.65], [2.288, 4.052, 7.631], [7.985, 3.82, 6.063], [8.599, 2.178, 9.018], [7.846, 2.876, 10.256], [4.647, 9.438, 7.102], [2.754, 10.046, 9.153], [0.233, 6.815, 5.848], [1.908, 10.267, 7.82], [6.268, 4.406, 8.307], [8.918, 1.454, 7.62], [4.84, 5.424, 5.699], [1.247, 4.204, 13.004], [10.433, 8.205, 8.098], [2.313, 7.89, 12.552], [8.597, 4.175, 10.831], [7.622, 9.087, 7.377], [9.285, 7.363, 10.185], [4.16, 0.255, 6.249], [5.475, 5.844, 8.274], [8.165, 1.961, 13.091], [4.175, 7.852, 6.855], [10.364, 5.351, 6.487], [8.543, 8.26, 6.324], [1.026, 4.237, 6.63], [3.696, 7.046, 12.207], [4.834, 10.354, 14.82], [4.233, 2.712, 5.105], [4.714, 2.323, 13.682], [5.255, 3.833, 5.72], [8.642, 5.647, 18.025], [7.046, 0.586, 23.806], [7.412, 2.363, 19.74], [7.049, 4.085, 23.815], [1.794, 0.584, 23.806], [8.443, 0.573, 20.039], [3.09, 9.326, 23.437], [0.608, 9.283, 18.213], [7.381, 5.82, 19.74], [9.816, 2.334, 22.046], [5.948, 7.608, 20.097], [0.762, 3.77, 16.8], [5.951, 0.647, 20.178], [9.487, 7.586, 23.858], [7.094, 5.832, 21.854], [4.643, 4.185, 18.696], [5.963, 4.094, 20.236], [7.091, 9.336, 21.848], [2.087, 5.902, 19.742], [0.672, 0.548, 20.24], [3.218, 8.994, 17.873], [9.899, 7.15, 16.155], [7.095, 2.342, 21.852], [3.476, 5.823, 18.208], [9.962, 4.172, 18.407], [1.842, 5.83, 21.854], [3.093, 2.33, 23.44], [7.046, 7.587, 23.807], [7.26, 9.352, 19.648], [3.377, 3.538, 15.619], [8.342, 9.332, 23.432], [4.562, 9.328, 22.046], [0.428, 0.584, 22.332], [8.343, 2.332, 23.436], [2.13, 8.971, 14.989], [8.343, 5.832, 23.439], [3.091, 5.827, 23.441], [0.428, 7.582, 22.333], [4.236, 7.58, 23.864], [4.718, 0.772, 18.495], [4.241, 4.078, 23.866], [5.716, 9.498, 18.226], [5.677, 7.58, 22.336], [0.706, 7.644, 20.186], [4.565, 5.83, 22.053], [9.879, 0.494, 18.611], [1.794, 7.579, 23.809], [0.431, 4.083, 22.336], [3.229, 4.124, 20.138], [2.003, 9.264, 19.684], [9.487, 0.58, 23.857], [9.814, 9.334, 22.04], [8.49, 4.096, 19.989], [4.235, 0.574, 23.859], [1.845, 2.34, 21.853], [3.436, 0.736, 16.749], [0.687, 3.918, 20.041], [3.227, 0.545, 19.794], [4.677, 7.524, 18.429], [5.682, 4.082, 22.34], [3.267, 7.629, 19.942], [2.062, 2.3, 19.787], [5.915, 2.426, 18.271], [4.567, 2.332, 22.052], [1.841, 9.331, 21.85], [9.49, 4.081, 23.86], [5.676, 0.58, 22.334], [8.46, 7.566, 19.769], [9.854, 7.601, 18.254], [1.798, 4.082, 23.814], [8.619, 9.442, 18.104], [9.815, 5.833, 22.05], [0.459, 5.064, 14.163], [4.499, 4.222, 14.065], [8.403, 3.535, 13.344], [1.159, 1.458, 15.16], [5.536, 5.138, 15.447], [5.976, 4.556, 12.805], [7.231, 5.514, 16.821], [2.832, 4.337, 13.178], [7.836, 6.002, 14.403], [4.565, 7.819, 16.109], [2.07, 2.5, 16.508], [7.036, 7.413, 16.43], [0.63, 5.946, 18.381], [0.914, 2.638, 12.866], [3.333, 2.68, 18.157], [1.079, 1.643, 18.088], [9.233, 6.277, 12.497], [10.574, 7.23, 11.69], [9.735, 6.51, 14.44], [7.761, 5.11, 12.306], [8.936, 2.317, 18.214], [5.97, 5.755, 18.267], [6.06, 6.993, 15.019], [3.596, 9.482, 16.0]]}, "run_times": ["melt and quench of 2 cells with the learned potential PET-MAD, 64 runs (168 atoms): 2,199 to 11,601 s each on 4 vCPUs (AMD EPYC, Intel Xeon).", "r²SCAN relaxation, 127 runs (168 atoms): 124 to 690 s each on 16 vCPUs (AMD EPYC, Intel Xeon).", "HSE06 single point, 4 runs (168 atoms): 436 to 1,161 s each on 16 vCPUs (AMD EPYC, Intel Xeon)."]}